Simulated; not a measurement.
{"formula": "La6Sn2Ge", "space_group": "Amm2", "property": "magnetic ground state among collinear orders", "method": {"name": "r²SCAN", "program": "dft", "known_error": "On metals with no moment on V to Ni or in an f shell in our tests, it told rightly whether a magnet has a net moment or is an antiferromagnet in 4 of 7, gave moments to 7 of 18 that have no magnetic order, and made weak magnets' moments several times too large. Its competing phases and elements may have used any of our builds. Put on one zero, their energies agreed within 0.13 meV per atom in nine of ten, but about one magnetic run in fifty ended in another state."}, "notes": ["The moments are spins alone, and a site's is that within a sphere whose radius is about 0.4 of its atom's shortest bond.", "A label such as La2 counts that element's sites, in the structure's order.", "The values with spin–orbit coupling rest on a further run, with no atom moved and the spins started along c. All the others leave it out.", "The polarisation is averaged over about 0.1 eV."], "caution": "Some of these results are doubtful; see the notes after them.", "structure": {"cell": {"a": 4.533, "b": 14.74, "c": 8.73}, "sites": [["La", "2a", 0, 0, 0], ["La", "2b", 0.5, 0, 0.2628], ["La", "4d", 0, 0.1059, 0.5809], ["La", "4e", 0.5, 0.2012, 0.9235], ["Sn", "4d", 0, 0.1822, 0.2148], ["Ge", "2b", 0.5, 0, 0.7585]], "relaxed_in": "r²SCAN", "starting_structure": "a calculated one from the Alexandria database"}, "values": {"magnetic_order": "ferromagnetic", "kind_of_order_is_decided_in_this_method": false, "net_moment_μB_per_formula_unit": 0.96, "magnetisation_T": 0.038, "site_moments_μB": {"La2": 0.05, "La3": 0.1, "La4": 0.06}, "spin_polarisation_at_fermi_level_percent": 19, "with_spin_orbit": {"net_spin_moment_μB_per_formula_unit": 1.03}, "without_it_on_the_same_k_points": {"net_spin_moment_μB_per_formula_unit": 1.02}, "list_of_orders": [{"order": "parallel spins", "energy_meV_per_magnetic_atom": 0}, {"order": "no moments", "energy_meV_per_magnetic_atom": 10.6}]}, "ground_state": {"method": "r²SCAN", "program": "dft", "energy_above_hull_meV_per_atom": 44}, "notes_on_the_results": {"notes": ["A rougher run with slight opposed spins ended close enough in energy to parallel spins that those may not be the lowest, so the kind of order isn't decided.", "By their coarse meshes of k-points, the list's energies can be several meV off.", "Started from a learned potential's guess instead, DFT relaxes the crystal into another form, with space group P-62m and 33.58 Å³ per atom, which is 44 meV per atom lower. That form is ferromagnetic, with moments of up to 0.49 μB within atomic spheres.", "The crystal lies 44 meV per atom above another structure of this formula, one from Alexandria in space group P-62m.", "DFT often gives a metal weak moments that the real one lacks, so this one's may not be real.", "This is the lowest state found from seven collinear starts. The list's distances and energies, per magnetic atom, are from rougher runs with fewer k-points, on the structure relaxed from parallel spins. With the two compared states relaxed and with the full k-points, the best other state lies 9.5 meV per magnetic atom higher. One rougher run, whose opposed spins are slight within the atomic spheres, ended 4.3 meV per magnetic atom above parallel spins, and isn't counted among the other states. So parallel spins may lead by less or not at all. The atoms that count as magnetic here are 2/3 of the La."]}}